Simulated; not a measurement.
{"material": "amorphous Ta₆₉Ga₂₆Bi₅ oxide", "nominal_atomic_percent": {"Bi": 1.57, "Ga": 8.15, "O": 68.65, "Ta": 21.63}, "how_its_cells_were_made": "The learned potential PET-MAD-S 1.6 cooled 6 melts of about 102 atoms (starting temperature 3800 to 4500 K) at 84 to 99 K/ps, with its pressure corrected to DFT's, to 45% of their starting temperature, and then to 300 K in a few ps. VASP, in r²SCAN+rVV10 without spin, then relaxed each glass's atoms and volume at 0 K. Springs kept the hot anions from pairing. So fast a quench leaves more disorder than a real glass has, and the composition may really crystallise or unmix.", "cell": "Number 3 of 6. One cell's values scatter about the glass's.", "atoms_in_the_cell": {"Bi": 2, "Ga": 8, "O": 70, "Ta": 22}, "structure": {"method": "A learned potential's quench, last relaxed in r²SCAN+rVV10 by our DFT code.", "cubic_cell_side_angstrom": 11.152, "positions_angstrom": {"Bi": [[10.38, 4.17, 4.83], [0.12, 10.32, 1.76]], "Ga": [[7.09, 10.44, 7.64], [7.87, 7.65, 6.95], [4.46, 0.56, 9.04], [9.76, 9.15, 4.44], [10.32, 4.03, 8.0], [3.69, 3.54, 8.45], [5.16, 5.61, 10.16], [3.88, 0.2, 6.36]], "O": [[5.03, 2.47, 9.39], [8.02, 10.22, 9.29], [6.49, 3.4, 7.34], [7.89, 5.89, 0.49], [5.47, 10.47, 10.0], [1.9, 10.29, 2.97], [4.89, 1.61, 1.42], [10.06, 10.81, 3.5], [10.57, 5.66, 9.29], [10.94, 1.55, 2.25], [8.79, 1.97, 4.48], [0.27, 8.85, 5.24], [0.92, 10.76, 9.03], [3.79, 8.84, 1.61], [7.08, 1.41, 10.53], [3.08, 9.37, 10.23], [2.97, 0.98, 7.83], [4.87, 10.8, 3.32], [3.93, 3.05, 3.35], [3.52, 5.81, 2.28], [0.2, 8.13, 7.95], [5.34, 8.43, 3.74], [5.21, 7.37, 10.57], [7.96, 1.72, 8.27], [0.47, 1.74, 10.87], [2.96, 4.97, 4.52], [4.45, 5.19, 8.47], [3.71, 3.51, 6.65], [6.79, 5.17, 9.33], [4.77, 6.86, 6.52], [2.45, 3.19, 9.67], [10.65, 5.34, 6.67], [10.22, 8.33, 2.68], [0.55, 8.52, 10.77], [0.3, 2.58, 8.22], [7.36, 5.91, 6.65], [2.75, 7.71, 4.14], [2.38, 2.73, 1.24], [9.79, 7.1, 0.01], [3.16, 0.92, 10.41], [8.86, 11.05, 1.03], [9.29, 7.73, 5.8], [4.48, 4.34, 0.12], [0.36, 6.25, 4.42], [7.09, 0.59, 2.87], [7.93, 9.48, 4.29], [5.53, 4.82, 4.99], [8.12, 0.17, 6.36], [1.01, 2.99, 5.34], [1.98, 6.79, 9.69], [8.89, 2.91, 1.93], [2.9, 8.86, 7.75], [8.96, 5.47, 2.75], [7.58, 8.11, 2.06], [6.25, 3.3, 2.8], [7.05, 3.59, 0.1], [3.56, 9.78, 5.43], [3.66, 1.33, 4.91], [1.06, 6.66, 1.53], [6.23, 9.85, 1.02], [6.24, 5.68, 2.36], [6.23, 1.9, 5.06], [9.27, 3.23, 6.55], [5.42, 0.23, 7.44], [1.92, 6.74, 6.49], [0.95, 4.22, 2.8], [0.14, 4.56, 0.29], [6.59, 8.85, 7.02], [8.39, 7.33, 8.73], [8.86, 3.98, 9.21]], "Ta": [[8.67, 5.92, 9.82], [5.72, 5.17, 6.82], [1.47, 8.95, 9.17], [4.83, 4.83, 3.22], [6.61, 9.54, 3.03], [0.55, 3.01, 1.24], [1.75, 5.96, 3.13], [0.05, 7.28, 6.26], [9.06, 7.09, 1.82], [5.31, 1.55, 3.45], [0.56, 6.47, 10.77], [7.44, 10.85, 10.9], [7.1, 3.01, 9.31], [7.54, 4.31, 1.7], [8.97, 1.18, 2.81], [3.3, 7.91, 6.2], [3.91, 2.52, 0.16], [3.43, 9.36, 3.41], [2.81, 3.15, 5.08], [7.8, 1.99, 6.28], [1.38, 1.49, 9.24], [4.65, 9.03, 11.09]]}}, "density": {"method": "The volume that VASP's r²SCAN+rVV10 gave after the learned potential's quench.", "known_error": "It was 4% from the measured density (root mean square) in 45 oxide glasses and dense films.", "g_per_cm3": 7.28}, "thermal_conductivity": {"method": "Calculated by the harmonic theory of Allen and Feldman, in r²SCAN+rVV10 without spin, by our plane-wave PAW DFT code. That relaxed the cell's atoms again at its volume, to 0.003 eV/Å, and found its force constants by perturbation theory, at 500 eV and Γ. They were interpolated to 4×4×4 wavevectors, with the long-ranged forces of the Born charges. A mode's diffusivity sums its couplings to the others by the heat flux, and we gave that sum's delta function a Gaussian's standard deviation of 1.1 meV, which is four spacings of the lower half of the modes. The modes have Bose–Einstein statistics, and the structure is frozen at every temperature. Anharmonicity, the long free paths of sound waves, any electrons' heat and a film's interfaces are left out.", "known_error": "It usually reads low, and it failed its check on films. For about 55 bulk oxide glasses at room temperature, it gave a median 0.8 of the measured value, and 0.65 to 1.1 for eight in ten. About a quarter of those were measured as diffusivities, which we multiplied by our own heat capacities. For 19 oxide and nitride films the median was 0.8 too, but that range was 0.5 to 1.6, and it predicted the changes between one laboratory's films no better than assuming none. In–Zn and In–Ga–Zn oxides read 0.45 to 0.75, and no oxide of Hf or Zr could be checked. Other temperatures are nearly unchecked, and the cold values can be much lower still, as Si₃N₄'s was at 100 K.", "cautions": ["Some of these results are doubtful; see the notes after them."], "at_300_k_w_per_m_k": 0.709, "along_x_y_and_z_at_300_k_w_per_m_k": [0.642, 0.708, 0.776], "by_temperature_w_per_m_k": {"100 K": 0.375, "150 K": 0.502, "200 K": 0.593, "250 K": 0.659, "300 K": 0.709, "400 K": 0.773, "500 K": 0.81, "600 K": 0.833}, "notes_on_the_results": {"cautions": ["In this cell, some interpolated modes away from Γ are imaginary, and are left out.", "In this cell, halving or doubling the Gaussian changes the value at 100 K by 11%."]}}, "dielectric_response": {"method": "Perturbation theory in r²SCAN+rVV10 by our DFT code, on a shifted 2×2×2 mesh, with the ions' part from the harmonic modes at Γ. One soft mode can dominate that part in a cell.", "known_error": "These weren't themselves checked against measurements. In 356 oxide cells both constants were a median 2% above those of a method in VASP, whose static constant erred by about 25% against measured oxides. That one was 1.6 to 1.8 times too high for five of nine films with much La or Zr, and only 0.4 to 0.6 of the four highest measured constants, those of Nb₂O₅, SrTa₂O₆, LaLuO₃ and a bismuth borate.", "electronic_dielectric_constant": 4.19, "static_dielectric_constant": 18.9, "mean_born_charges_e": {"Bi": 4.51, "Ga": 3.27, "O": -2.36, "Ta": 5.91}}, "run_times": ["r²SCAN+rVV10 relaxation, perturbation theory with a field and Allen–Feldman sums in our DFT code (102 atoms): 803 s on 16 vCPUs (AMD EPYC)."]}